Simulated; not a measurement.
{"formula": "CsMoHP2O9", "space_group": "P2_1/c", "property": "refractive index and optical absorption", "method": {"name": "r²SCAN by independent particles, moved to HSE06's gap, without excitons, local fields, phonons or spin–orbit coupling", "program": "dft", "known_error": "In our tests on 54 crystals with direct gaps over 1.2 eV, it missed the refractive index measured below the gap by 3% on average, while Abbe numbers were about a quarter too high, and absorption near the edge was often only half the measured."}, "notes": ["The onsets share the error of HSE06's gap. In our tests on 35 oxides of early transition metals to which it gave over 4 eV, HSE06's gap was always wider than the measured one, mostly an edge of absorption, by 1.0 eV on average.", "Coordinates of k are in the reciprocal axes of the conventional cell.", "The remaining notes are on the crystal's structure and ground state.", "In a wide-gap oxide of Ti, V, Nb, Ta, Mo or W, the gap in r²SCAN is typically 0 to 15% below the measured edge of absorption, by our tests."], "structure": {"cell": {"a": 6.274, "b": 14.143, "c": 9.977, "beta": 99.82}, "sites": [["Cs", "4e", 0.1939, 0.1627, 0.3535], ["Mo", "4e", 0.2992, 0.044, 0.724], ["H", "4e", 0.3019, 0.7331, 0.8839], ["P", "4e", 0.1826, 0.5952, 0.7036], ["P", "4e", 0.3919, 0.628, 0.4748], ["O", "4e", 0.0141, 0.0333, 0.785], ["O", "4e", 0.1738, 0.6937, 0.7547], ["O", "4e", 0.1882, 0.5963, 0.5438], ["O", "4e", 0.2384, 0.5174, 0.0765], ["O", "4e", 0.2653, 0.1584, 0.6714], ["O", "4e", 0.3501, 0.5886, 0.3329], ["O", "4e", 0.3814, 0.5378, 0.7702], ["O", "4e", 0.4051, 0.0973, 0.9331], ["O", "4e", 0.3874, 0.7378, 0.4702]], "relaxed_in": "r²SCAN", "starting_structure": "a measured one from the Crystallography Open Database"}, "values": {"refractive_index_at_long_wavelengths": 1.68, "electronic_permittivity": 2.83, "refractive_index_at_589_nm": 1.71, "refractive_index_at_589_nm_by_polarisation": {"at 22° from a": 1.65, "at 32° from c": 1.71, "along b": 1.76}, "birefringence_at_long_wavelengths": 0.103, "birefringence_at_589_nm": 0.109, "abbe_number": 36, "onset_of_direct_absorption_at_1_per_μm_eV": 4.89, "onset_above_band_gap_eV": 0.1, "onset_of_direct_absorption_at_10_per_μm_eV": 5.27, "direct_absorption_at_589_nm_per_μm": 0, "efficiency_of_an_ideal_solar_cell_0.5_μm_thick_by_direct_absorption_percent": 0.0}, "ground_state": {"method": "r²SCAN", "program": "dft", "energy_above_hull_meV_per_atom": 0, "magnetic_order": "none"}, "notes_on_the_results": {"notes": ["Every transition is moved up by 1.23 eV, which makes the least direct gap 4.84 eV, as in HSE06. The band gap in HSE06 is 4.79 eV, and without phonons nothing is absorbed between the two.", "The transition across r²SCAN's least direct gap, at the zone-boundary point k = (0.5, 0, 0), is weak: its Kane energy 2|p|²/m is 0.06 eV, as a mean over polarisations. That is summed over the 3 transitions within about 0.03 eV of the lowest. The first transition at that point whose mean Kane energy is 1 eV or more lies 1.08 eV higher.", "Some polarisation reaches 1 per μm at 4.85 eV, and at 5.05 eV all of them do, a spread of 0.20 eV. The first polarisation lies along b and the last at 32° from c, 90° apart. In between, the strongest absorption falls back to 1.5 per μm, at 4.98 eV.", "Up to 12 eV, the mean ε₂, smoothed by 0.1 eV, has peaks of 3.5 at 6.6 eV, 1.2 at 8.4 eV and 2.8 at 10.9 eV."]}, "run_times": {"this_property": ["HSE06 single point with band energies (56 atoms, 6 k-points, bands at 6 k-points): 37 s on 32 vCPUs (AMD EPYC).", "r²SCAN single point with independent-particle optics (56 atoms, 24 k-points, 375 bands, k·p interpolation between the k-points): 76 s on 16 vCPUs (AMD EPYC).", "r²SCAN single point with independent-particle optics (56 atoms, 24 k-points, 1 k-point for the optics, 120 empty bands): 45 s on 16 vCPUs (AMD EPYC).", "Together these used 52 vCPU-minutes."]}}